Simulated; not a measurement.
{"formula": "RbSeS4", "space_group": "P-1", "property": "band gap", "method": {"name": "HSE06, without phonons or spin–orbit coupling, but for the values that name the coupling", "program": "dft", "known_error": "In our tests on 150 semiconductors to which it gave 1 to 4 eV, HSE06 missed the measured gap by 0.3 eV on average, and was up to about 1 eV too narrow in ionic ones."}, "notes": ["Coordinates of k are in the reciprocal axes of the conventional cell."], "values": {"band_gap_eV": 1.76, "gap_type": "indirect", "valence_top_at": "zone-boundary point k = (0.5, 0, 0)", "conduction_bottom_at": "zone-boundary point k = (0.5, 0, −0.5)", "least_direct_gap_eV": 1.8, "least_direct_gap_at": "zone-boundary point k = (0.5, 0, 0)", "band_gap_with_spin_orbit_eV": 1.76}, "structure": {"cell": {"a": 4.987, "b": 7.582, "c": 9.745, "alpha": 113.2, "beta": 97.55, "gamma": 92.1}, "sites": [["Rb", "2i", 0.0657, 0.2514, 0.1585], ["Se", "2i", 0.294, 0.8242, 0.5261], ["S", "2i", 0.0822, 0.7431, 0.2855], ["S", "2i", 0.3129, 0.5431, 0.54], ["S", "2i", 0.3619, 0.6698, 0.1414], ["S", "2i", 0.4953, 0.9024, 0.1004]], "relaxed_in": "r²SCAN+rVV10", "starting_structure": "a calculated one from the Alexandria database"}, "ground_state": {"method": "r²SCAN+rVV10", "program": "dft", "energy_above_hull_meV_per_atom": 53, "band_gap_eV": 1.11, "magnetic_order": "none"}, "notes_on_the_results": {"notes": ["Spin–orbit coupling doesn't change the gap in r²SCAN on this structure, and so is taken not to change HSE06's."]}, "run_times": {"this_property": ["HSE06 single point with band energies (12 atoms, 54 k-points, bands at 8 k-points): 31 s on 32 vCPUs (AMD EPYC).", "r²SCAN single point (12 atoms, 30 k-points): 14 s on 4 vCPUs (Intel Xeon).", "r²SCAN single point (12 atoms, 140 k-points): 10 s on 16 vCPUs (Intel Xeon).", "r²SCAN single point with band energies, 2 runs (12 atoms, 30 k-points): 8 s (bands at 117 k-points) and 13 s (bands at 66 k-points) on 16 vCPUs (Intel Xeon).", "r²SCAN single point with band energies, 2 runs (12 atoms, 30 k-points): 30 s (bands at 15 k-points) and 34 s (bands at 30 k-points) on 4 vCPUs (Intel Xeon).", "r²SCAN+SOC single point with band energies (12 atoms, 30 k-points, with a search for the band edges over many further k-points): 14 s on 16 vCPUs (Intel Xeon).", "Together these used 34 vCPU-minutes.", "Of these, the runs added for a study of the band edges with spin–orbit coupling (methods run: r²SCAN, r²SCAN+SOC) used 17 vCPU-minutes.", "A calculation may also rest on runs that weren't added for it."]}}